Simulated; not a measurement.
{"property": "hyperfine couplings of a paramagnetic defect, as ESR and ENDOR would see them", "host": "Hf₀.₅Zr₀.₅O₂ in hafnia's polar orthorhombic form, with Hf and Zr in alternate (001) planes", "formula": "HfZrO4", "defect": "N on a site of O next to Y on a site of Zr", "symbol": "N_O–Y_Zr", "charge": 3, "spin_S": "1/2", "lies_on": "site 1 of O's 4 kinds (1 Hf and 2 Zr at a mean 2.11 Å in the crystal)", "method": "Every coupling is calculated by DFT, and not measured, in the plane-wave PAW program VASP 6.6.1 (a patched build), with the tensors as in Szász, Hornos, Marsman and Gali (Phys. Rev. B 88, 075202). Each is under its method's name: the screened hybrid HSE06; DD-PBE0, an unscreened hybrid with a share of 1/ε∞ = 0.205 of exact exchange (with ε∞ from r²SCAN in our DFT code); the meta-GGA r²SCAN; or the GGA PBEsol. With less exact exchange a trapped carrier tends to spread further. The cell has 144 sites, on r²SCAN's lattice from our DFT code, with the Γ point alone, a cutoff of 400 eV and the PAW files Hf_sv, N, O, Y_sv and Zr_sv_GW. The starting structure and the spin came from an earlier search over sites, shapes and spins, in r²SCAN and HSE06 in our DFT code. HSE06 relaxed it at that spin, aiming at forces under 0.05 eV/Å. Each method was then made self-consistent at that one structure and spin, from HSE06's orbitals. The contact term includes VASP's perturbative term for the core's polarisation at N and O, which VASP finds with a GGA's potential in every method. It leaves out the frozen core's polarisation at Hf, Y and Zr. No quadrupole coupling is given for Hf, as the field gradient there depends too much on the PAW file or on spin–orbit coupling. The calculation is scalar-relativistic, with no spin–orbit coupling, and so has no g shift and no orbital term. It has no vibrations either. Nuclear spins, moments and abundances are from EasySpin's table, after Stone (IAEA INDC(NDS)-0658 and 0650).", "lab_check": "For nuclei other than transition-metal guests' own, the method passed its check against 73 measured couplings of 45 centres: HSE06's median error in a coupling's size was 7%, with 65 within 30%. DD-PBE0's was 7%, r²SCAN's 10% and PBEsol's 19%. HSE06's median error in 16 measured quadrupole couplings' sizes was 8%, and 58 of 71 centres had the point group of their source's model. Signs weren't checked, and many of the measured values were read from abstracts or from others' tables. Another 8 measured centres have no finished calculation.", "known_error": "In tests in HSE06 on a few centres, the largest coupling of the atom with the most spin changed by up to 7% in a cell twice as large (5 centres, in SiC, AlN, Si₃N₄ and HfO₂), by up to 3% with a higher cutoff and finer grids (9 centres), and by under 1% when relaxed further (10). In the first two of those tests, weaker couplings changed by up to 11% and 6%. All of those were at the Γ point. For five more centres in smaller cells of InGaZnO₄, In₂O₃ and ZnO, three of them at a mean-value point, the higher cutoff and finer grids changed none by over 4%. In narrower gaps the spin reaches further, and the errors are larger: for Se⁺ in Si, in PBEsol, 512 sites on a mesh changed the nearest Si's coupling by about 20%, and a weaker one by over a factor of two. Each PAW file was tested on a few small radicals or free ions, against all-electron X2C in PySCF in the same functional, with the coupling's operator by our own code. Each isotope below has VASP's error in a for the worst test with s-like spin, and for the worst with pure p or d spin, whose a comes from polarisation alone, where there was such a test. Those errors are percentages of the all-electron HSE06 value, and a positive one lies on the side away from zero. With p or d spin, much of r²SCAN's and PBEsol's difference from HSE06 in a is this error in the core's treatment, so b and the atoms' spins compare the functionals more fairly. The field gradients weren't tested in that way. Quadrupole couplings of B, Zn, Ga, Ge and In may be somewhat off. Searching 61 defects again, with three times the random moves, found a lower state at 7 of their 183 stable charges (4%).", "definitions": "Couplings are for H = S·A·I, with the state's whole spin S, and include the sign of the isotope's magnetic moment. The isotropic part a is the contact term. The axial part b is half of the dipolar principal value of largest size, so an axial tensor has a + 2b along its axis and a − b across it. At g = 2, 28.0 MHz splits a line by 1 mT. Vzz is the electric field gradient's principal value of largest size, and η is |Vxx − Vyy|/|Vzz|. In the methods other than HSE06, b and Vzz are from the principal values whose axes lie nearest to HSE06's. An atom's spin is the net spin, in electrons, of all the space that is nearer to it than to any other atom, so a vacancy's is shared among its neighbours. The parts by angular momentum are those within its PAW sphere, which misses much of a diffuse orbital and can take in some of a neighbour's. Places are in Å from the defect's middle. They and the axes are in the Cartesian frame of the primitive cell below. A small v is a vacancy.", "notes": ["A small a of Zr is rough, and wasn't used in finding the point group. The couplings were calculated with VASP's fine grid doubled. "], "structure_in_HSE06": {"in_words": "One N lies between the sites, with 2 O at 1.33 to 1.35 Å, 2 Hf at 2.25 to 2.72 Å and 1 Y at 2.35 Å. One Y lies on a 7-fold site of Zr, with 7 O at 2.09 to 2.77 Å and 1 N at 2.35 Å. A 3-fold site of O is empty, 1.61 Å from the N and 2.19 Å from the Y. Those two atoms are 2.35 Å apart.", "atoms_as_element_x_y_z_spin": ["N -0.62 -0.33 -0.88 0.55", "Y -0.06 1.08 0.91 0.02", "O -0.79 -0.10 -2.18 0.21", "O -1.80 -0.19 -0.24 0.13", "O 1.32 2.12 2.09 0.00", "O -1.43 2.36 2.04 0.00", "O -0.84 -0.12 2.59 0.00", "Hf 0.25 -2.08 -2.00 0.02", "O 1.46 1.98 -0.59 0.00", "O 1.44 -2.91 -0.57 0.00", "O -1.33 2.33 -0.63 0.00", "Zr 2.65 -1.80 0.79 0.00", "O 1.73 -0.57 2.24 0.00", "O -1.17 -2.79 -0.59 0.02", "O 3.21 -0.09 -0.09 0.00", "Hf -2.67 1.12 -1.93 0.00", "O 1.78 -0.77 -2.52 0.00"]}, "spin_on_all_atoms_by_element": {"HSE06": {"Hf": 0.01, "N": 0.55, "O": 0.41, "Y": 0.02, "Zr": 0.01}, "DD-PBE0": {"Hf": 0.01, "N": 0.54, "O": 0.42, "Y": 0.02, "Zr": 0.01}, "r²SCAN": {"Hf": 0.01, "N": 0.53, "O": 0.43, "Y": 0.02, "Zr": 0.01}, "PBEsol": {"Hf": 0.02, "N": 0.48, "O": 0.46, "Y": 0.02, "Zr": 0.01}}, "isotopes": {"¹⁴N": {"I": "1", "γ/2π_MHz/T": 3.078, "Q_barn": 0.02044, "natural_abundance_percent": 99.632, "tests_on_radicals": {"with s-like spin": {"all_electron_a_in_HSE06_MHz": 127, "VASP's_error_percent": {"HSE06": 2, "r²SCAN": 13, "PBEsol": 5}}, "with pure p spin": {"all_electron_a_in_HSE06_MHz": 26.2, "VASP's_error_percent": {"HSE06": 6, "r²SCAN": 67, "PBEsol": 22}}, "VASP's_error_in_b_in_HSE06_percent": 3}}, "⁸⁹Y": {"I": "1/2", "γ/2π_MHz/T": -2.095, "natural_abundance_percent": 100.0, "tests_on_radicals": {"with pure d spin": "none", "with s-like spin": {"all_electron_a_in_HSE06_MHz": -782, "VASP's_error_percent": {"HSE06": 3, "r²SCAN": 4, "PBEsol": 3}}, "VASP's_error_in_b_in_HSE06_percent": 8}}, "¹⁷O": {"I": "5/2", "γ/2π_MHz/T": -5.774, "Q_barn": -0.0256, "natural_abundance_percent": 0.038, "tests_on_radicals": {"with s-like spin": {"all_electron_a_in_HSE06_MHz": -275, "VASP's_error_percent": {"HSE06": 3, "r²SCAN": 15, "PBEsol": 6}}, "with pure p spin": {"all_electron_a_in_HSE06_MHz": -58.8, "VASP's_error_percent": {"HSE06": 5, "r²SCAN": 69, "PBEsol": 19}}, "VASP's_error_in_b_in_HSE06_percent": 2}}, "⁹¹Zr": {"I": "5/2", "γ/2π_MHz/T": -3.975, "Q_barn": -0.176, "natural_abundance_percent": 11.22, "tests_on_radicals": {"with pure d spin": {"all_electron_a_in_HSE06_MHz": 241, "VASP's_error_percent": {"HSE06": 16, "r²SCAN": 58}}, "with s-like spin": {"all_electron_a_in_HSE06_MHz": -255, "VASP's_error_percent": {"HSE06": -12, "r²SCAN": -9, "PBEsol": -10}}, "VASP's_error_in_b_in_HSE06_percent": 0}}, "¹⁷⁷Hf": {"I": "7/2", "γ/2π_MHz/T": 1.728, "Q_barn": 3.37, "natural_abundance_percent": 18.6, "tests_on_radicals": {"with pure d spin": "none", "with s-like spin": {"all_electron_a_in_HSE06_MHz": 511, "VASP's_error_percent": {"HSE06": 10, "r²SCAN": 10, "PBEsol": 12}}, "VASP's_error_in_b_in_HSE06_percent": -7}}}, "about_the_shells": "No symmetry was imposed on the runs. The approximate point group has those of the crystal's operations that keep the nearby atoms within 0.07 Å (0.2 Å in a flexible network, if its bonds match), and the main spins and their couplings within 15%, in HSE06 or on a mesh if one was run. Spins and tensors are averaged over it, since the supercell and its k-point often have less symmetry than the defect. Where they split like nuclei by more than that, the group found is too low. A shell is the nuclei of one element that lie about as far from the defect's middle and whose principal values match within about 5% of the largest, by symmetry or by chance. Its values are their mean, and its place, neighbours and axis are those of one of them. Only the defect's own atoms, those with the most spin and the most strongly coupled are given, and none that lies nearly as close to the defect's image in the next cell. The values are for one frozen structure, whose spin can be gathered on fewer atoms than ESR finds. A real centre that hops or tunnels between like distortions shows their average, and one on another of the host's sites may differ.", "approximate_point_group": "C1", "shells": [{"nucleus": "¹⁴N", "count": 1, "role": "the defect's own and the one with the most spin in HSE06", "place_Å": "-0.62 -0.33 -0.88", "neighbours": "2 O at 1.33 to 1.35 Å, 2 Hf at 2.25 to 2.72 Å and 1 Y at 2.35 Å", "spin_on_each_atom": {"HSE06": 0.546, "DD-PBE0": 0.536, "r²SCAN": 0.525, "PBEsol": 0.478}, "spin_in_its_sphere_in_HSE06": {"s": 0.017, "p": 0.397}, "isotropic_a_MHz": {"HSE06": 30.7, "DD-PBE0": 27.8, "r²SCAN": 41.4, "PBEsol": 16.5}, "core's_part_of_a_in_HSE06_MHz": -33.6, "axial_b_MHz": {"HSE06": 34.3, "DD-PBE0": 33.6, "r²SCAN": 33.7, "PBEsol": 29.2}, "principal_values_in_HSE06_MHz": [99.2, -4.39, -2.81], "axis_of_b_in_HSE06": "0.20 0.96 0.19", "quadrupole_coupling_eQVzz/h_MHz": {"HSE06": 4.82, "DD-PBE0": 4.83, "r²SCAN": 4.9, "PBEsol": 4.79}, "η_in_HSE06": 0.34}, {"nucleus": "⁸⁹Y", "count": 1, "role": "the defect's own", "place_Å": "-0.06 1.08 0.91", "from_the_nearest_atom_with_the_most_spin_Å": 2.35, "neighbours": "7 O at 2.09 to 2.77 Å and 1 N at 2.35 Å", "spin_on_each_atom": {"HSE06": 0.02, "DD-PBE0": 0.02, "r²SCAN": 0.02, "PBEsol": 0.024}, "spin_in_its_sphere_in_HSE06": {"s": 0.001, "p": 0.013, "d": 0.021, "f": 0.005}, "isotropic_a_MHz": {"HSE06": -3.61, "DD-PBE0": -3.63, "r²SCAN": -4.13, "PBEsol": -3.05}, "axial_b_MHz": {"HSE06": -2.98, "DD-PBE0": -2.99, "r²SCAN": -3.11, "PBEsol": -3.07}, "principal_values_in_HSE06_MHz": [-9.56, -0.68, -0.58], "axis_of_b_in_HSE06": "-0.13 0.45 0.88"}, {"nucleus": "¹⁷O", "count": 1, "place_Å": "-0.79 -0.10 -2.18", "from_the_nearest_atom_with_the_most_spin_Å": 1.33, "neighbours": "1 N at 1.33 Å, 2 Hf at 2.24 to 2.25 Å and 1 Zr at 2.69 Å", "spin_on_each_atom": {"HSE06": 0.212, "DD-PBE0": 0.213, "r²SCAN": 0.209, "PBEsol": 0.21}, "spin_in_its_sphere_in_HSE06": {"s": 0.004, "p": 0.171}, "isotropic_a_MHz": {"HSE06": -23.3, "DD-PBE0": -20.8, "r²SCAN": -32.2, "PBEsol": -10.4}, "core's_part_of_a_in_HSE06_MHz": 31.2, "axial_b_MHz": {"HSE06": -39.4, "DD-PBE0": -39.1, "r²SCAN": -38.3, "PBEsol": -36.6}, "principal_values_in_HSE06_MHz": [-102, 17.2, 15.0], "axis_of_b_in_HSE06": "0.29 0.95 0.09", "quadrupole_coupling_eQVzz/h_MHz": {"HSE06": -11.6, "DD-PBE0": -11.5, "r²SCAN": -11.5, "PBEsol": -10.8}, "η_in_HSE06": 0.55}, {"nucleus": "¹⁷O", "count": 1, "place_Å": "-1.80 -0.19 -0.24", "from_the_nearest_atom_with_the_most_spin_Å": 1.35, "neighbours": "1 N at 1.35 Å, 1 Zr at 2.24 Å, 1 Hf at 2.30 Å and 1 Y at 2.45 Å", "spin_on_each_atom": {"HSE06": 0.129, "DD-PBE0": 0.131, "r²SCAN": 0.132, "PBEsol": 0.138}, "spin_in_its_sphere_in_HSE06": {"s": 0.002, "p": 0.097}, "isotropic_a_MHz": {"HSE06": -16.8, "DD-PBE0": -15.4, "r²SCAN": -22.7, "PBEsol": -9.46}, "core's_part_of_a_in_HSE06_MHz": 17.8, "axial_b_MHz": {"HSE06": -24.3, "DD-PBE0": -24.4, "r²SCAN": -24.4, "PBEsol": -23.8}, "principal_values_in_HSE06_MHz": [-65.4, 8.86, 6.22], "axis_of_b_in_HSE06": "0.35 0.93 0.12", "quadrupole_coupling_eQVzz/h_MHz": {"HSE06": -12.3, "DD-PBE0": -12.2, "r²SCAN": -12.1, "PBEsol": -11.2}, "η_in_HSE06": 0.18}, {"nucleus": "⁹¹Zr", "count": 1, "place_Å": "-2.88 -1.88 0.76", "from_the_nearest_atom_with_the_most_spin_Å": 3.2, "neighbours": "7 O at 2.07 to 2.36 Å", "spin_on_each_atom": {"HSE06": 0.008, "DD-PBE0": 0.008, "r²SCAN": 0.008, "PBEsol": 0.01}, "spin_in_its_sphere_in_HSE06": {"s": 0.002, "p": 0.001, "d": 0.003}, "isotropic_a_MHz": {"HSE06": -15.1, "DD-PBE0": -15.6, "r²SCAN": -14.6, "PBEsol": -16.1}, "axial_b_MHz": {"HSE06": -2.93, "DD-PBE0": -3.0, "r²SCAN": -3.05, "PBEsol": -3.41}, "principal_values_in_HSE06_MHz": [-21.0, -12.3, -12.1], "axis_of_b_in_HSE06": "0.50 0.63 -0.59", "quadrupole_coupling_eQVzz/h_MHz": {"HSE06": 34.2, "DD-PBE0": 34.1, "r²SCAN": 33.3, "PBEsol": 33.4}, "η_in_HSE06": 0.73}, {"nucleus": "¹⁷⁷Hf", "count": 1, "place_Å": "0.25 -2.08 -2.00", "from_the_nearest_atom_with_the_most_spin_Å": 2.25, "neighbours": "6 O at 1.98 to 2.24 Å and 1 N at 2.25 Å", "spin_on_each_atom": {"HSE06": 0.015, "DD-PBE0": 0.016, "r²SCAN": 0.016, "PBEsol": 0.021}, "spin_in_its_sphere_in_HSE06": {"p": 0.002, "d": 0.01}, "isotropic_a_MHz": {"HSE06": -13.7, "DD-PBE0": -12.8, "r²SCAN": -12.3, "PBEsol": -8.38}, "axial_b_MHz": {"HSE06": 4.94, "DD-PBE0": 4.96, "r²SCAN": 4.73, "PBEsol": 5.03}, "principal_values_in_HSE06_MHz": [-19.5, -17.8, -3.83], "axis_of_b_in_HSE06": "-0.01 0.38 0.92"}, {"nucleus": "¹⁷O", "count": 1, "place_Å": "-1.17 -2.79 -0.59", "from_the_nearest_atom_with_the_most_spin_Å": 2.54, "neighbours": "2 Hf at 2.13 to 2.23 Å and 2 Zr at 2.15 to 2.36 Å", "spin_on_each_atom": {"HSE06": 0.017, "DD-PBE0": 0.018, "r²SCAN": 0.019, "PBEsol": 0.02}, "spin_in_its_sphere_in_HSE06": {"s": 0.001, "p": 0.014}, "isotropic_a_MHz": {"HSE06": -5.27, "DD-PBE0": -5.07, "r²SCAN": -6.23, "PBEsol": -4.21}, "core's_part_of_a_in_HSE06_MHz": 2.23, "axial_b_MHz": {"HSE06": -3.15, "DD-PBE0": -3.17, "r²SCAN": -3.47, "PBEsol": -3.25}, "principal_values_in_HSE06_MHz": [-11.6, -2.13, -2.11], "axis_of_b_in_HSE06": "0.38 0.93 -0.01", "quadrupole_coupling_eQVzz/h_MHz": {"HSE06": -1.22, "DD-PBE0": -1.21, "r²SCAN": -1.18, "PBEsol": -1.15}, "η_in_HSE06": 0.19}, {"nucleus": "¹⁷O", "count": 1, "place_Å": "-1.44 2.19 -3.17", "from_the_nearest_atom_with_the_most_spin_Å": 3.5, "neighbours": "2 Hf at 2.06 to 2.36 Å and 2 Zr at 2.16 to 2.22 Å", "spin_on_each_atom": {"HSE06": 0.008, "DD-PBE0": 0.008, "r²SCAN": 0.009, "PBEsol": 0.011}, "spin_in_its_sphere_in_HSE06": {"p": 0.006}, "isotropic_a_MHz": {"HSE06": -2.95, "DD-PBE0": -2.93, "r²SCAN": -3.52, "PBEsol": -2.85}, "core's_part_of_a_in_HSE06_MHz": 1.05, "axial_b_MHz": {"HSE06": -1.52, "DD-PBE0": -1.57, "r²SCAN": -1.75, "PBEsol": -1.93}, "principal_values_in_HSE06_MHz": [-5.99, -1.45, -1.41], "axis_of_b_in_HSE06": "-0.35 0.83 -0.43", "quadrupole_coupling_eQVzz/h_MHz": {"HSE06": 0.99, "DD-PBE0": 0.99, "r²SCAN": 1.01, "PBEsol": 0.94}, "η_in_HSE06": 0.9}], "agreement_between_methods": {"about": "Each is against HSE06. The overlap is 1 − Σ|s − s′|/Σ(|s| + |s′|) over all atoms, and is 1 where their spins are the same. The counts and the mean are over the shells above that have a principal value of 5 MHz or more in HSE06, and the mean is of the changes' sizes, in the principal value whose axis lies nearest to that of HSE06's largest. DD-PBE0 has nearly HSE06's share of exact exchange in this host, so their agreement is little test.", "DD-PBE0": {"overlap_of_the_atoms'_spins": 0.99, "shells_with_the_same_sign_of_a": "8 of 8", "same_strongest_shell": true, "mean_change_in_the_largest_principal_value_percent": 3}, "r²SCAN": {"overlap_of_the_atoms'_spins": 0.98, "shells_with_the_same_sign_of_a": "8 of 8", "same_strongest_shell": false, "mean_change_in_the_largest_principal_value_percent": 9}, "PBEsol": {"overlap_of_the_atoms'_spins": 0.93, "shells_with_the_same_sign_of_a": "8 of 8", "same_strongest_shell": true, "mean_change_in_the_largest_principal_value_percent": 15}}, "host_crystal": {"space_group": "Pc", "primitive_cell_Å": ["0.0000 5.0511 0.0000", "-0.0077 0.0000 5.0781", "5.2654 0.0000 -0.0080"], "supercell_matrix": [[-2, 1, -1], [1, -2, -1], [-1, -2, 1]], "nearest_image_Å": 12.5}, "run_times": ["a rough start in PBEsol or PBEsol+U, an HSE06 relaxation, and the couplings in HSE06 and then in the three other methods, in VASP (144 atoms): 16,489 s on 16 vCPUs (AMD EPYC)."]}